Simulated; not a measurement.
{"formula": "ScNb2Ga4", "space_group": "I4/mmm", "property": "orbital make-up of the electronic states", "method": {"name": "r²SCAN, with Löwdin's projections of the states", "program": "our DFT code", "known_error": "In our tests on 61 crystals, our DFT code and VASP agreed within 0.05 eV on a centre and 1 point on a share nine times in ten, but another choice of orbitals often changes a share by 10 to 60% of itself, and typically moves a centre by 0.1 eV, or by 0.3 for an early metal's d and 0.7 for a metal's p."}, "notes": ["Our DFT code projects the states on free atoms' orbitals, made orthogonal by Löwdin's method, and our own script averages over energy, so counts and shares are approximate.", "A shell's centre is the mean energy of the middle 80% of its filled states, over all its element's atoms, and its marks are the means around their 10% and 90% points. Its count includes its share of the bonds, so a formally empty shell has one too.", "Energies are from the Fermi level, and states are counted down to −17 eV. A shell may have gaps between its marks, so its centre is a mean and needn't be a level. Weight in a distant band can pull a mark far out, and the centre too.", "Densities of states are of both spins, and are converged to about 5%, except beside narrow peaks and in dips. Those at the Fermi level are averaged over about 0.1 eV, so beside a steep edge they take in its tail.", "The rest of the states lies in shells that aren't named, such as most elements' outer s, or in no orbital, as between the atoms. Most metals' empty p shells aren't projected on, so their neighbours' counts and shares take in part of that weight.", "The d shell of Sc is wide enough to take in part of the neighbours' states, so its weight in the filled states and at the Fermi level can be too high."], "values": {"filled_shells": {"Sc 3d": {"electrons_per_atom": 1.8, "centre_eV": -1.51, "lower_mark_eV": -5.6, "upper_mark_eV": -0.3}, "Nb 4d": {"electrons_per_atom": 4.4, "centre_eV": -2.05, "lower_mark_eV": -5.5, "upper_mark_eV": -0.4}, "Ga 4s": {"electrons_per_atom": 1.0, "centre_eV": -6.89, "lower_mark_eV": -9.4, "upper_mark_eV": -3.1}, "Ga 4p": {"electrons_per_atom": 2.2, "centre_eV": -3.12, "lower_mark_eV": -7.4, "upper_mark_eV": -0.9}}, "states_at_the_fermi_level_per_eV_per_atom": 0.34, "mean_states_per_eV_per_atom_in_ranges_from_the_fermi_level": {"−1.5 to 0 eV": 0.72, "−0.3 to 0 eV": 0.48, "0 to 0.3 eV": 0.28, "0 to 1.5 eV": 0.41}, "shares_at_the_fermi_level_percent": {"Nb 4d": 53, "Sc 3d": 23, "Ga 4p": 20, "Ga 4s": 2, "the rest": 3}, "states_at_the_fermi_level_per_eV_per_atom_of_its_element": {"Sc 3d": 0.54, "Nb 4d": 0.63, "Ga 4s": 0.012, "Ga 4p": 0.12}}, "structure": {"cell": {"a": 6.606, "c": 5.541}, "sites": [["Sc", "2a", 0, 0, 0], ["Nb", "4d", 0, 0.5, 0.25], ["Ga", "8h", 0.3015, 0.3015, 0]], "relaxed_in": "r²SCAN", "starting_structure": "a calculated one from the Alexandria database"}, "ground_state": {"method": "r²SCAN", "program": "our DFT code", "energy_above_hull_meV_per_atom": 8, "magnetic_order": "none"}, "notes_on_the_results": {"notes": ["Within 1.5 eV of the Fermi level the density of states, per eV and atom and averaged over about 0.1 eV, is highest (0.92) at −1.30 eV. It stays above half of that from −2.68 to −0.12 eV, which reaches beyond those 1.5 eV. Within 1.5 eV of the Fermi level it is lowest (0.27) at +0.20 eV."]}, "run_times": {"this_property": ["Our DFT code, r²SCAN single point with density of states (7 atoms, 9×9×9 k-mesh, 16×16×16 k-mesh for the density of states): 17 s on 16 vCPUs (AMD EPYC)."]}}